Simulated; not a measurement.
{"formula": "Tl3TmY2S6", "space_group": "C2/m", "property": "orbital make-up of the electronic states", "method": {"name": "r²SCAN+rVV10, with Löwdin's projections of the states", "program": "our DFT code", "known_error": "In our tests on 61 crystals, our DFT code and VASP agreed within 0.05 eV on a centre and 1 point on a share nine times in ten, but another choice of orbitals often changes a share by 10 to 60% of itself, and typically moves a centre by 0.1 eV, or by 0.3 for an early metal's d and 0.7 for a metal's p."}, "notes": ["Our DFT code projects the states on free atoms' orbitals, made orthogonal by Löwdin's method, and our own script averages over energy, so counts and shares are approximate.", "A shell's centre is the mean energy of the middle 80% of its filled states, over all its element's atoms, and its marks are the means around their 10% and 90% points. Its count includes its share of the bonds, so a formally empty shell has one too.", "Energies are from the valence-band top, and states are counted down to −17 eV. A shell may have gaps between its marks, so its centre is a mean and needn't be a level. Weight in a distant band can pull a mark far out, and the centre too.", "The shares of the highest filled and the lowest empty state are means over any states that are degenerate with them. Those within 0.3 eV can differ, since a flatter band nearby can outweigh that state.", "The rest of the states lies in shells that aren't named, such as most elements' outer s, or in no orbital, as between the atoms. Most metals' empty p shells aren't projected on, so their neighbours' counts and shares take in part of that weight.", "The d shells of Tm and Y are wide enough to take in part of the neighbours' states, so their weight in the filled states can be too high.", "These states are calculated without spin–orbit coupling, which would split Tl 6p.", "The remaining notes are on the crystal's structure and ground state.", "Tm is calculated as trivalent, with its 4f electrons held in the core, so their moment and levels are left out. Its PAW file is pslibrary's, regenerated with an added f projector that was set by agreement with VASP.", "Tm's empty 4f level may really lie below the conduction band, and narrow the gap.", "The gap in r²SCAN+rVV10 is typically 20 to 30% too narrow, by our tests.", "With spin–orbit coupling a gap in r²SCAN+rVV10 is usually too narrow, so it needn't be nearer the real one than the gap without.", "The ground state's values with spin–orbit coupling are our DFT code's without it, plus the changes that VASP finds in r²SCAN, since our DFT code can't add it with our PAW files that hold 4f electrons in the core."], "caution": "The crystal's structure or ground state is in some doubt; see the notes after the results.", "values": {"filled_shells": {"Tl 6s": {"electrons_per_atom": 1.9, "centre_eV": -4.62, "lower_mark_eV": -6.3, "upper_mark_eV": -1.4}, "Tl 6p": {"electrons_per_atom": 0.9, "centre_eV": null, "lower_mark_eV": null, "upper_mark_eV": -2.3}, "Tm 5d": {"electrons_per_atom": 1.8, "centre_eV": null, "lower_mark_eV": null, "upper_mark_eV": -1.8}, "Y 4d": {"electrons_per_atom": 1.7, "centre_eV": null, "lower_mark_eV": null, "upper_mark_eV": -1.8}, "S 3p": {"electrons_per_atom": 4.7, "centre_eV": -2.63, "lower_mark_eV": -4.3, "upper_mark_eV": -1.4}}, "shares_within_0.3_eV_of_the_valence_band_top_percent": {"S 3p": 76, "Tl 6s": 19, "Y 4d": 1, "Tl 6p": 1, "the rest": 2}, "shares_within_0.3_eV_of_the_conduction_band_bottom_percent": {"Tl 6p": 59, "S 3p": 13, "Y 4d": 9, "Tm 5d": 3, "Tl 6s": 1, "the rest": 15}, "shares_of_the_highest_filled_state_percent": {"S 3p": 78, "Tl 6s": 20, "the rest": 2}, "shares_of_the_lowest_empty_state_percent": {"Tl 6p": 68, "S 3p": 18, "the rest": 14}}, "structure": {"cell": {"a": 6.879, "b": 11.915, "c": 7.804, "beta": 107.09}, "sites": [["Tl", "2a", 0, 0, 0], ["Tl", "4g", 0, 0.3327, 0], ["Tm", "2d", 0, 0.5, 0.5], ["Y", "4h", 0, 0.1667, 0.5], ["S", "4i", 0.2374, 0, 0.6996], ["S", "8j", 0.2309, 0.3354, 0.6987]], "relaxed_in": "r²SCAN+rVV10", "starting_structure": "a calculated one from the Alexandria database"}, "ground_state": {"method": "r²SCAN+rVV10", "program": "our DFT code", "energy_above_hull_meV_per_atom": 1, "magnetic_order_without_4f_moments": "none"}, "notes_on_the_results": {"notes": ["Part of Tl 6p lies far down, among the s bands, which pull its lower mark down to −12.5 eV, and can pull its centre too, which comes out at −5.14 eV, so neither is given as a value.", "Part of Tm 5d lies far down, among the s bands, which pull its lower mark down to −12.5 eV, and can pull its centre too, which comes out at −4.16 eV, so neither is given as a value.", "Part of Y 4d lies far down, among the s bands, which pull its lower mark down to −12.3 eV, and can pull its centre too, which comes out at −3.95 eV, so neither is given as a value.", "The remaining notes are on the crystal's structure and ground state.", "The ground state's band edges weren't searched for again with spin–orbit coupling, so its gap with that may be too wide."]}, "run_times": {"this_property": ["Our DFT code, r²SCAN+rVV10 single point with density of states (12 atoms, 100 k-points, 800-point k-mesh for the density of states): 35 s on 16 vCPUs (Intel Xeon)."]}}